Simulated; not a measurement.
{"formula": "C4H4CdN4O6", "space_group": "P2_1/c", "property": "effective masses", "method": {"name": "r²SCAN+rVV10 without spin–orbit coupling or phonons, as the bare bands' conductivity masses, averaged over each edge's carriers at 300 K", "program": "The DFT code and BoltzTraP2 26.3.1"}, "notes": ["The layers lie in the bc plane.", "A carrier's mass is the harmonic mean over directions.", "The distance to the next band is the least at one k-point, among the states within 0.1 eV of the edge.", "A density-of-states mass gives the effective density of states at 300 K, and can lie under the conductivity mass where a band isn't parabolic.", "Values are capped at 50 mₑ. A heavier mass is only rough, and the interpolation's noise can make it far too light.", "The remaining notes are on the crystal's structure and ground state.", "The gap in r²SCAN+rVV10 is typically 20 to 30% too narrow, by our tests."], "caution": "Some of these results are doubtful; see the notes after them.", "values": {"electron_mass_mₑ": 4.1, "electron_masses_by_direction_mₑ": {"along b": 1.7, "along c": 6.5, "normal to the bc plane": "over 50"}, "electron_mass_within_layers_mₑ": 2.7, "electron_density_of_states_mass_mₑ": 6.9, "effective_density_of_conduction_states_at_300_K_per_cm3": 4.5e+20, "conduction_bottom_at": "Γ", "distance_to_the_next_conduction_band_eV": 0.0, "hole_mass_mₑ": "over 50", "hole_masses_by_direction_mₑ": {"at 24° from [101]": 41, "along b": "over 50", "at 16° from [10−1]": "over 50"}, "hole_mass_within_layers_mₑ": "over 50", "hole_density_of_states_mass_mₑ": 27, "effective_density_of_valence_states_at_300_K_per_cm3": 3.6e+21, "valence_top_at": "Γ", "distance_to_the_next_valence_band_eV": 0.0}, "structure": {"cell": {"a": 7.049, "b": 9.264, "c": 14.266, "beta": 118.25}, "sites": [["Cd", "4e", 0.1423, 0.0656, 0.2844], ["C", "4e", 0.1212, 0.0534, 0.5976], ["C", "4e", 0.1335, 0.0357, 0.9619], ["C", "4e", 0.1739, 0.0756, 0.5165], ["C", "4e", 0.1836, 0.0659, 0.0663], ["O", "4e", 0.023, 0.7025, 0.7494], ["O", "4e", 0.2657, 0.6287, 0.3101], ["O", "4e", 0.2695, 0.7446, 0.5905], ["O", "4e", 0.3615, 0.6458, 0.8255], ["O", "4e", 0.4218, 0.1937, 0.278], ["O", "4e", 0.4778, 0.1683, 0.4398], ["N", "4e", 0.0495, 0.0303, 0.1043], ["N", "4e", 0.0531, 0.0222, 0.4191], ["N", "4e", 0.2211, 0.7412, 0.7959], ["N", "4e", 0.4521, 0.7075, 0.1228], ["H", "4e", 0.2217, 0.0972, 0.6762], ["H", "4e", 0.2431, 0.0652, 0.9316], ["H", "4e", 0.3165, 0.1354, 0.5311], ["H", "4e", 0.3346, 0.1172, 0.12]], "relaxed_in": "r²SCAN+rVV10", "starting_structure": "a measured one from the Crystallography Open Database"}, "ground_state": {"method": "r²SCAN+rVV10", "program": "dft", "energy_above_hull_meV_per_atom": 601, "magnetic_order": "none"}, "notes_on_the_results": {"notes": ["Electrons, whose edge lies at Γ: 1.73 mₑ along b, 6.46 along c and 580 normal to the bc plane, with a harmonic mean of 4.08. Within the layers the mass runs from 1.73 mₑ along b to 6.46 along c, with a harmonic mean of 2.72. Their density-of-states mass, with all bands and valleys, is 6.85 mₑ. At the edge's own wavevector, the next band lies 0.07 eV higher. Among the states within 0.1 eV of the edge, that vertical distance falls to zero.", "Holes, whose edge lies at Γ: 40.6 mₑ at 24° from [101], 160 along b and 350 at 16° from [10−1], with a harmonic mean of 88. Within the layers the mass runs from 96 mₑ along c to 160 along b, with a harmonic mean of 120. Their density-of-states mass, with all bands and valleys, is 27.4 mₑ. Two bands meet at the edge, to within 5 meV."], "on_the_method": {"known_error": "We have no test on bands as narrow as its electrons' and holes', whose masses depend strongly on the functional, and whose real carriers often hop as small polarons."}}, "run_times": {"this_property": ["r²SCAN+rVV10 single point with band energies, 6 runs (76 atoms, 12 k-points): from 10 s (bands at 1 k-point) to 2.2 min (bands at 320 k-points) on 16 vCPUs (AMD EPYC), summing to 8.0 min.", "BoltzTraP2, band interpolation and Boltzmann transport (76 atoms, 8 bands, 365 irreducible k-points): 5 s on 4 vCPUs (AMD EPYC).", "Together these used 2.1 vCPU-hours."]}}